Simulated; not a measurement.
{"formula": "BiAmO2Cl2", "space_group": "P4mm", "property": "band gap", "method": {"name": "HSE06, without phonons or spin–orbit coupling", "program": "our DFT code", "known_error": "We have no test on such magnets, and in our tests on four magnetic dioxides of actinides HSE06 missed the measured gap by 0.3 eV on average."}, "notes": ["The least direct gap is taken within one spin.", "With americium this gap may depend on the code: in our one test, of its diiodide, VASP's was 0.4 eV narrower than our DFT code's.", "Spin–orbit coupling, which is left out, may narrow this gap.", "In our tests on 266 insulators with bismuth, it took 0.45 eV off the gap in the median, and up to 1.7.", "HSE06 with spin–orbit coupling isn't set up here for magnets.", "The remaining notes are on the crystal's structure and ground state.", "Nearly all the compounds of Am from which the hull is built are copies of like elements' compounds, so a missing competing phase is likelier than usual.", "A partly filled 5f shell has several states in r²SCAN, and a calculation can end in one that is up to 0.1 eV per atom above the lowest, with another gap and another ranking of the magnetic orders. In our tests against measurement, r²SCAN bound trivalent americium too weakly, by about 0.8 eV for each Am atom, and tetravalent by 0.4. So it can make americium divalent where it really isn't.", "The ground state's moments on americium are the spins alone, without the orbital moments that spin–orbit coupling brings. In trivalent americium, the usual kind, the orbital moment cancels the spin, so americium may really have no moment.", "r²SCAN puts the filled 5f levels of americium too high and the empty ones too low, so the real gap may be much wider than r²SCAN's, as it was by 1.5 to 2 eV in our tests of three dioxides.", "r²SCAN can choose the wrong magnetic order, or give one to a crystal that really has none."], "caution": "The crystal's structure or ground state is in some doubt; see the notes after the results.", "values": {"band_gap_eV": 2.49, "gap_type": "indirect", "valence_top_at": "R", "conduction_bottom_at": "Γ", "least_direct_gap_eV": 2.72, "least_direct_gap_at": "Z", "band_gap_with_spin_orbit_eV": null}, "structure": {"cell": {"a": 3.937, "c": 7.157}, "sites": [["Bi", "1a", 0, 0, 0], ["Am", "1b", 0.5, 0.5, 0.3479], ["O", "2c", 0.5, 0, 0.1644], ["Cl", "1a", 0, 0, 0.5098], ["Cl", "1b", 0.5, 0.5, 0.7858]], "relaxed_in": "r²SCAN", "starting_structure": "a guess, made by putting other elements into another crystal's structure, with its cell estimated from like compounds, by learned potentials and a fit to DFT's volumes"}, "ground_state": {"method": "r²SCAN", "program": "our DFT code", "energy_above_hull_meV_per_atom": 0, "band_gap_eV": 0.21, "band_gap_with_spin_orbit_eV": 0.0, "magnetic_order": "ferromagnetic", "kind_of_order_is_decided_in_this_method": false}, "notes_on_the_results": {"notes": ["Both edges belong to the majority spin.", "The remaining notes are on the crystal's structure and ground state.", "The magnetic order is undecided, since the lowest states are too close to rank with confidence."]}, "run_times": {"this_property": ["Our DFT code, HSE06 single point with band energies, 2 runs (6 atoms, 64 k-points, bands at 2 k-points, spin-polarised): 37 to 56 s each on 16 vCPUs (Intel Xeon).", "Our DFT code, PBEsol+U single point, 2 runs (6 atoms, 32 k-points, spin-polarised): 9 s each on 4 vCPUs (Intel Xeon).", "Our DFT code, PBEsol+U search for the lowest filling of the orbitals (6 atoms, 32 k-points, spin-polarised, light settings): 24 s on 4 vCPUs (Intel Xeon).", "Together these used 28 vCPU-minutes."]}}